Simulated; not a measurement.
{"formula": "MgHfNi2Bi2", "space_group": "I-42d", "property": "orbital make-up of the electronic states", "method": {"name": "r²SCAN, with Löwdin's projections of the states", "program": "our DFT code", "known_error": "In our tests on 61 crystals, our DFT code and VASP agreed within 0.05 eV on a centre and 1 point on a share nine times in ten, but another choice of orbitals often changes a share by 10 to 60% of itself, and typically moves a centre by 0.1 eV, or by 0.3 for an early metal's d and 0.7 for a metal's p."}, "notes": ["Our DFT code projects the states on free atoms' orbitals, made orthogonal by Löwdin's method, and our own script averages over energy, so counts and shares are approximate.", "A shell's centre is the mean energy of the middle 80% of its filled states, over all its element's atoms, and its marks are the means around their 10% and 90% points. Its count includes its share of the bonds, so a formally empty shell has one too.", "Energies are from the valence-band top, and states are counted down to −12 eV, or −17 for Hf 5d, Bi 6s and Bi 6p. A shell may have gaps between its marks, so its centre is a mean and needn't be a level. Weight in a distant band can pull a mark far out, and the centre too.", "The shares of the highest filled and the lowest empty state are means over any states that are degenerate with them. Those within 0.3 eV can differ, since a flatter band nearby can outweigh that state.", "The rest of the states lies in shells that aren't named, such as most elements' outer s, or in no orbital, as between the atoms. Most metals' empty p shells aren't projected on, so their neighbours' counts and shares take in part of that weight.", "These states are calculated without spin–orbit coupling, which would split Bi 6p and Hf 5d, and could mix or swap the make-up of the band edges.", "The remaining notes are on the crystal's structure and ground state.", "The ground state's two gaps alone don't show whether spin–orbit coupling has inverted the bands.", "Without spin–orbit coupling, the gap in r²SCAN of a compound of Pb, Bi or Po can be far wider than the real one, as it is in PbTe and Bi₂Te₃."], "structure": {"cell": {"a": 6.198, "c": 12.408}, "sites": [["Mg", "4a", 0, 0, 0], ["Hf", "4b", 0, 0, 0.5], ["Ni", "8d", 0.2671, 0.25, 0.125], ["Bi", "8c", 0, 0, 0.2448]], "relaxed_in": "r²SCAN", "starting_structure": "a calculated one from the Open Quantum Materials Database"}, "values": {"filled_shells": {"Hf 5d": {"electrons_per_atom": 3.1, "centre_eV": -2.95, "lower_mark_eV": -7.4, "upper_mark_eV": -0.9}, "Ni 3d": {"electrons_per_atom": 9.0, "centre_eV": -2.49, "lower_mark_eV": -3.7, "upper_mark_eV": -1.6}, "Bi 6s": {"electrons_per_atom": 1.7, "centre_eV": -12.11, "lower_mark_eV": -12.8, "upper_mark_eV": -8.7}, "Bi 6p": {"electrons_per_atom": 4.0, "centre_eV": -3.94, "lower_mark_eV": -6.1, "upper_mark_eV": -1.4}}, "shares_within_0.3_eV_of_the_valence_band_top_percent": {"Hf 5d": 57, "Bi 6p": 17, "Ni 3d": 14, "Bi 6s": 1, "the rest": 10}, "shares_within_0.3_eV_of_the_conduction_band_bottom_percent": {"Hf 5d": 40, "Ni 3d": 27, "Bi 6p": 9, "Bi 6s": 6, "the rest": 18}, "shares_of_the_highest_filled_state_percent": {"Hf 5d": 71, "Bi 6p": 9, "Ni 3d": 8, "the rest": 12}, "shares_of_the_lowest_empty_state_percent": {"Hf 5d": 39, "Ni 3d": 34, "Bi 6p": 7, "Bi 6s": 3, "the rest": 17}}, "ground_state": {"method": "r²SCAN", "program": "our DFT code", "energy_above_hull_meV_per_atom": 0, "magnetic_order": "none"}, "run_times": {"this_property": ["Our DFT code, r²SCAN single point with density of states (12 atoms, 6×6×6 k-mesh, 10×10×10 k-mesh for the density of states): 42 s on 16 vCPUs (AMD EPYC)."]}}